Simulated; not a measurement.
{"formula": "K2NaMgBr5", "space_group": "Cmc2_1", "property": "refractive index and optical absorption", "method": {"name": "r²SCAN+rVV10 by independent particles, moved to HSE06's gap, without excitons, local fields, phonons or spin–orbit coupling", "program": "dft", "known_error": "In our tests on 54 crystals with direct gaps over 1.2 eV, it missed the refractive index measured below the gap by 3% on average, while Abbe numbers were about a quarter too high, and absorption near the edge was often only half the measured."}, "notes": ["The onsets rest on HSE06's gap, which is too narrow in such halides, and leave out excitons, which lower a real edge and so take back part of that error. In our tests on five, that gap lay from 1.5 eV under the measured edge of absorption to 0.3 above it.", "The remaining notes are on the crystal's structure and ground state.", "The gap of a halide in r²SCAN+rVV10 is typically 25 to 35% too narrow, by our tests."], "caution": "Some of these results are doubtful; see the notes after them.", "structure": {"cell": {"a": 4.317, "b": 18.042, "c": 13.706}, "sites": [["K", "4a", 0, 0.1096, 0], ["K", "4a", 0, 0.1522, 0.3787], ["Na", "4a", 0, 0.2131, 0.6687], ["Mg", "4a", 0, 0.4739, 0.2456], ["Br", "4a", 0, 0.0471, 0.6473], ["Br", "4a", 0, 0.2822, 0.0298], ["Br", "4a", 0, 0.3316, 0.31], ["Br", "4a", 0, 0.3791, 0.6906], ["Br", "4a", 0, 0.4848, 0.9202]], "relaxed_in": "r²SCAN+rVV10", "starting_structure": "a calculated one from the Alexandria database"}, "values": {"refractive_index_at_long_wavelengths": 1.71, "electronic_permittivity": 2.92, "refractive_index_at_589_nm": 1.74, "refractive_index_at_589_nm_by_polarisation": {"along a": 1.73, "along b": 1.75, "along c": 1.74}, "birefringence_at_long_wavelengths": 0.015, "birefringence_at_589_nm": 0.017, "abbe_number": 37, "onset_of_direct_absorption_at_1_per_μm_eV": 5.16, "onset_above_band_gap_eV": 0.06, "onset_of_direct_absorption_at_10_per_μm_eV": 6.31, "direct_absorption_at_589_nm_per_μm": 0, "efficiency_of_an_ideal_solar_cell_0.5_μm_thick_by_direct_absorption_percent": 0.0}, "ground_state": {"method": "r²SCAN+rVV10", "program": "dft", "energy_above_hull_meV_per_atom": 30, "magnetic_order": "none"}, "notes_on_the_results": {"notes": ["Every transition is moved up by 0.55 eV, which makes the least direct gap 5.12 eV, as in HSE06. That is also its band gap, to within 0.02 eV.", "The transition across r²SCAN+rVV10's least direct gap, at Γ, is allowed: its Kane energy 2|p|²/m is 3.49 eV, as a mean over polarisations (0.00 along a, 6.8 along b and 3.6 along c). That is summed over the 2 transitions within about 0.03 eV of the lowest. Another strong transition lies only 0.08 eV higher, and isn't counted.", "Some polarisation reaches 1 per μm at 5.13 eV, and at 5.24 eV all of them do, a spread of 0.11 eV. By axis, it is first reached at 5.24 eV along a, 5.13 eV along b and 5.16 eV along c.", "Up to 12 eV, the mean ε₂, smoothed by 0.1 eV, has a peak of 5.1 at 8.6 eV.", "Spin–orbit coupling, which is left out, narrows the least direct gap by 0.16 eV, and may move the onsets by as much."]}, "run_times": {"this_property": ["HSE06 single point with band energies (18 atoms, 10 k-points, bands at 5 k-points): 33 s on 16 vCPUs (Intel Xeon).", "r²SCAN+rVV10 single point with independent-particle optics (18 atoms, 40 k-points, 20-point k-mesh for the optics, 166 bands, k·p interpolation between the k-points): 86 s on 4 vCPUs (AMD EPYC).", "r²SCAN+rVV10 single point with independent-particle optics (18 atoms, 40 k-points, 1 k-point for the optics, 52 empty bands): 50 s on 4 vCPUs (AMD EPYC).", "Together these used 18 vCPU-minutes."]}}